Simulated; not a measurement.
{"formula": "HgInPSe", "space_group": "R3m", "property": "surface energy and band edges", "of": {"face": "(0 1 -1 5)", "terminations": ["In, with P at 0.42 Å beneath it as cut", "Se, with Hg at 0.15 Å beneath it as cut"]}, "method": {"name": "r²SCAN+rVV10 on a slab", "program": "dft"}, "notes": ["The cut breaks 2.6 Hg–P (2.47 Å), 2.6 Hg–Se (2.70 Å) and 2.6 In–P (2.55 Å) bonds per nm², for the two new faces together.", "The slab's two sides differ, so its energy and stress are their means, and any pair of numbers is in the order of the terminations.", "The slab is bare and stoichiometric. A learned potential (PET-OMat) chose its cut.", "The values leave out spin–orbit coupling.", "The remaining notes are on the crystal's structure and ground state.", "The ground state's two gaps alone don't show whether spin–orbit coupling has inverted the bands."], "caution": "Some of these results are doubtful; see the notes after them.", "values": {"mean_surface_energy_J_per_m2": null, "ionisation_energy_eV": null, "electron_affinity_eV": null}, "structure": {"cell": {"a": 4.213, "c": 21.064}, "sites": [["Hg", "3a", 0, 0, 0], ["In", "3a", 0, 0, 0.4868], ["P", "3a", 0, 0, 0.1171], ["Se", "3a", 0, 0, 0.6111]], "relaxed_in": "r²SCAN+rVV10", "starting_structure": "a calculated one, made by putting other elements into a structure from the Materials Project or the Crystallography Open Database and relaxing it with the learned potential PET-OMat", "slab": {"atoms": 32, "thickness_A": 22.1, "surface_cell": {"a": 4.21, "b": 9.52, "gamma": 77.2}}}, "ground_state": {"method": "r²SCAN+rVV10", "program": "dft", "energy_above_hull_meV_per_atom": 29, "magnetic_order": "none"}, "notes_on_the_results": {"notes": ["As cut, the slab seems to have an electric field inside, from a polar cut or from charge that passes between its sides, and it wasn't relaxed. Another termination of this face needn't have one. Such a field tilts a slab's levels, and makes its energy depend on its thickness. So its figures are unreliable, and none is given as a value.", "The remaining notes are on the crystal's structure and ground state.", "In r²SCAN+rVV10, a gap as narrow as this crystal's is often half the real one, or less."], "on_the_method": {"known_error": "None applies, since it gives no value."}}, "run_times": {"this_property": ["The learned potential PET-OMat, first guess at the structure, which DFT may not use (4 atoms): 19 s on 4 vCPUs (AMD EPYC).", "The learned potential PET-OMat, screening and relaxations of candidate slabs, 4 runs (at most 128 atoms): from 52 s (1 face) to 2.3 min (12 faces) on 16 vCPUs, summing to 5.3 min.", "r²SCAN+rVV10 relaxation in a fixed cell (28 atoms, 12 k-points, cell with vacuum, 7 steps): 5.9 min on 4 vCPUs (Intel Xeon Platinum 8488C).", "r²SCAN+rVV10 relaxation in a fixed cell (40 atoms, 12 k-points, cell with vacuum, 7 steps): 6 s on one H100 GPU.", "r²SCAN+rVV10 relaxation in a fixed cell, 3 runs (cell with vacuum): from 32 s (16 atoms, 18 k-points, 6 steps) to 70 s (24 atoms, 18 k-points, 6 steps) on 16 vCPUs (AMD EPYC), summing to 2.9 min.", "r²SCAN+rVV10 single point, 14 runs: from 14 s (4 atoms, 256 k-points) to 6.1 min (32 atoms, 78 k-points, cell with vacuum) on 4 vCPUs, summing to 27 min.", "r²SCAN+rVV10 single point, 9 runs: from 18 s (16 atoms, 15 k-points, cell with vacuum) to 5.2 min (48 atoms, 56 k-points, cell with vacuum) on 16 vCPUs (AMD EPYC), summing to 15 min.", "r²SCAN+rVV10 single point, 2 runs (cell with vacuum): 6 s (40 atoms, 65 k-points) and 6 s (24 atoms, 104 k-points) on one H100 GPU.", "r²SCAN+rVV10 single point with band energies (40 atoms, 16 k-points, bands at 20 k-points, cell with vacuum): 55 s on 16 vCPUs (AMD EPYC).", "r²SCAN+rVV10 single point with band energies (4 atoms, 196 k-points, bands at 1 k-point): 12 s on 4 vCPUs (Intel Xeon Platinum 8259CL).", "HSE06 single point (4 atoms, 196 k-points): 15 s on 16 vCPUs (AMD EPYC).", "HSE06 single point with band energies (4 atoms, 196 k-points, bands at 3 k-points): 71 s on 16 vCPUs (Intel Xeon).", "HSE06 single point, 2 runs (cell with vacuum): 10 min (16 atoms, 15 k-points) and 14 min (28 atoms, 9 k-points) on 16 vCPUs (AMD EPYC).", "Together these used 15 vCPU-hours and 18 s of an H100.", "These runs were for 6 cuts of its faces together."]}}